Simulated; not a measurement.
{"formula": "Cu4Zn", "space_group": "C2/m", "property": "orbital make-up of the electronic states", "method": {"name": "r²SCAN, with Löwdin's projections of the states", "program": "our DFT code", "known_error": "In our tests on 61 crystals, our DFT code and VASP agreed within 0.05 eV on a centre and 1 point on a share nine times in ten, but another choice of orbitals often changes a share by 10 to 60% of itself, and typically moves a centre by 0.1 eV, or by 0.3 for an early metal's d and 0.7 for a metal's p."}, "notes": ["Our DFT code projects the states on free atoms' orbitals, made orthogonal by Löwdin's method, and our own script averages over energy, so counts and shares are approximate.", "A shell's centre is the mean energy of the middle 80% of its filled states, over all its element's atoms, and its marks are the means around their 10% and 90% points. Its count includes its share of the bonds, so a formally empty shell has one too.", "In our tests against measurement (in arXiv:1505.05245 and arXiv:2007.11150), r²SCAN put the d states of Zn and Cd 1.6 to 3.2 eV too high.", "Energies are from the Fermi level, and states are counted down to −12 eV, or −17 for Zn 3d. A shell may have gaps between its marks, so its centre is a mean and needn't be a level. Weight in a distant band can pull a mark far out, and the centre too.", "Densities of states are of both spins, and are converged to about 5%, except beside narrow peaks and in dips. Those at the Fermi level are averaged over about 0.1 eV, so beside a steep edge they take in its tail.", "The remaining notes are on the crystal's structure and ground state.", "Another structure of this formula, one from Alexandria in space group I4/m, lies 10 meV per atom below the crystal."], "caution": "Some of these results are doubtful; see the notes after them.", "values": {"filled_shells": {"Cu 3d": {"electrons_per_atom": 9.8, "centre_eV": -3.14, "lower_mark_eV": -4.6, "upper_mark_eV": -2.0}, "Zn 3d": {"electrons_per_atom": 10.0, "centre_eV": -7.8, "lower_mark_eV": -8.2, "upper_mark_eV": -7.1}}, "states_at_the_fermi_level_per_eV_per_atom": 0.28, "mean_states_per_eV_per_atom_in_ranges_from_the_fermi_level": {"−1.5 to 0 eV": 0.34, "−0.3 to 0 eV": 0.29, "0 to 0.3 eV": 0.27, "0 to 1.5 eV": 0.25}, "shares_at_the_fermi_level_percent": {"Cu 3d": 27, "Zn 3d": 1, "the rest": 73}, "states_at_the_fermi_level_per_eV_per_atom_of_its_element": {"Cu 3d": 0.093, "Zn 3d": 0.008}}, "structure": {"cell": {"a": 8.469, "b": 2.582, "c": 6.259, "beta": 120.18}, "sites": [["Cu", "4i", 0.1981, 0, 0.7973], ["Cu", "4i", 0.3988, 0, 0.5967], ["Zn", "2a", 0, 0, 0]], "relaxed_in": "r²SCAN", "starting_structure": "a calculated one from the Alexandria database"}, "ground_state": {"method": "r²SCAN", "program": "our DFT code", "energy_above_hull_meV_per_atom": 14, "magnetic_order": "none"}, "notes_on_the_results": {"notes": ["Within 1.5 eV of the Fermi level the density of states, per eV and atom and averaged over about 0.1 eV, is highest (0.45) at the lower end of that range. Within 1.5 eV of the Fermi level it is lowest (0.23) at the upper end of that range.", "The rest of the states lies in shells that aren't named, such as most elements' outer s, or in no orbital, as between the atoms. At the Fermi level it is so large that the named shells are a poor description. Most metals' empty p shells aren't projected on, so their neighbours' counts and shares take in part of that weight."]}, "run_times": {"this_property": ["Our DFT code, r²SCAN single point with density of states (5 atoms, 15×15×15 k-mesh, 27×27×27 k-mesh for the density of states): 66 s on 16 vCPUs (AMD EPYC)."]}}